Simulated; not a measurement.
{"material": "amorphous Si₀.₇Hf₀.₃O₂ on Ga₂AsP", "family": "amorphous insulators on silicon, germanium and other cubic channels", "design": {"channel": "Ga2AsP", "host": "Si", "guest": "Hf", "share": 0.3, "nitrogen": 0}, "what": "one periodic stack of amorphous Si₀.₇Hf₀.₃O₂ and Ga₂AsP(001), with two interfaces", "formula": "Ga48Hf13As20O100P20Si31", "method": "A stack is periodic, with two abrupt interfaces on Ga₂AsP(001), and has no native oxide, interlayer, hydrogen or fixed charge. Both of the channel's faces end in Ga. The insulator has just enough extra anions to take the electrons of the faces' cut bonds. The channel is an unstrained, ordered cell of eight atoms, and not a random alloy. The insulator was melted and quenched between the faces by the learned potential PET-MAD, with every mass set to 25 u, under restraints that keep the channel whole, its back bonds free of anions, the anions apart and the film unpolarised. Then r²SCAN relaxed it for up to about eight steps at one k-point, with the channel's inner planes held, and lined up the two sides by the potentials at their atoms. The insulator's edges are medians over 6 cells of the glass alone, which PET-MAD quenched and r²SCAN relaxed. They are from PBE0 with 1/ε∞ of exact exchange, in one snapshot of PET-MAD's zero-point and 300 K vibrations. The channel's edges are HSE06's at r²SCAN's lattice, with the valence edge raised as spin–orbit coupling raises r²SCAN's. The code is our DFT code, but for the channel's lattice and spin–orbit shift and the glass's ε∞, which are VASP's.", "check_against_measurements": {"summary": "This method failed its check, against internal photoemission from one group on 12 channels and photoemission from seven groups on silicon. Between channels, a change in the insulator's conduction edge over the channel's valence edge was 0.68 eV off (root mean square), where 0.5 was allowed and predicting no change gives 0.70. A change of insulator was 0.69 eV off for electrons, against 0.64, and 0.87 for holes, against 0.92. Without silica, both were about twice as far off as predicting no change. Against internal photoemission, the conduction edges of insulators other than silica lay 0.5 eV too low on silicon, on average, and 0.5 eV too high on germanium. Barriers for holes were 0.7 eV too high on average, and Al₂O₃'s and HfO₂'s on silicon 0.9 to 2.3 eV too high. Nine of the alloy channels weren't compared, SiGe among them. The channel's gap, which the barrier for electrons subtracts, is unchecked, as are the density, the permittivity and the bonds.", "properties": {}}, "caveats": ["The potential feels no long-range field, and it sets where the ions near the interface end up, and so the interface's dipole. Melting eight pairs again in r²SCAN moved their mean barriers by up to 0.7 eV, and the standard errors leave that out.", "A stack has a gap if r²SCAN gives it over 0.3 eV at its one k-point. The others are averaged in, and the mean is unsound if they are the majority.", "By our own rule, a cell is partly crystallised if its cations' strongest Bragg peak is over half a perfect crystal's. Glassy ones have 0.15 to 0.4 of it, and some lie between.", "The hybrid's gaps of these glasses can miss those of real films by about 2 eV either way. Silica's is 9.9 eV against a measured 8.9 (Afanas'ev and Stesmans, 2000)."], "this_stack": {"electron_barrier_ev": 2.624, "hole_barrier_ev": 4.008, "r2scan_gap_at_one_k_point_ev": 1.513}, "mean_of_all_stacks": {"electron_barrier_ev": 2.829, "hole_barrier_ev": 3.803, "percent_with_a_gap": 100.0}, "partly_crystallised": false, "strongest_bragg_peak_of_the_cations": 0.168, "mean_atom_of_the_channel_faces": {"bonds_to_insulator_anions": 1.75, "bonds_to_insulator_cations": 0.0, "bonds_along_the_face": 0.0, "share_with_under_four_bonds": 0.312}, "largest_force_left_ev_angstrom": 0.074, "quench_ps": 13.8, "structure_from_learned_potential": {"lattice_angstrom": [[11.115, 0.0, 0.0], [0.0, 11.115, 0.0], [0.0, 0.0, 33.299]], "sites_fractional": [["Ga", 0.9956, 0.9733, 0.4205], ["Ga", 0.2877, 0.3075, 0.4102], ["Ga", 0.059, 0.5276, 0.4201], ["Ga", 0.2537, 0.7544, 0.4133], ["Ga", 0.5385, 0.0495, 0.4299], ["Ga", 0.7587, 0.2475, 0.4236], ["Ga", 0.498, 0.4962, 0.42], ["Ga", 0.7839, 0.7906, 0.4097], ["P", 0.1314, 0.3855, 0.3724], ["As", 0.381, 0.1284, 0.383], ["P", 0.1243, 0.8718, 0.3743], ["As", 0.3878, 0.6293, 0.3741], ["P", 0.6302, 0.3738, 0.3801], ["As", 0.8841, 0.1242, 0.379], ["P", 0.6227, 0.8909, 0.3802], ["As", 0.8857, 0.6194, 0.381], ["Ga", 0.0039, 0.2483, 0.3349], ["Ga", 0.2457, 0.0012, 0.3359], ["Ga", 0.0048, 0.7474, 0.334], ["Ga", 0.2552, 0.5101, 0.3321], ["Ga", 0.5093, 0.2523, 0.3363], ["Ga", 0.7508, 0.0081, 0.3357], ["Ga", 0.5118, 0.7577, 0.3347], ["Ga", 0.7465, 0.4987, 0.3368], ["P", 0.125, 0.125, 0.2921], ["As", 0.375, 0.375, 0.2921], ["P", 0.125, 0.625, 0.2921], ["As", 0.375, 0.875, 0.2921], ["P", 0.625, 0.125, 0.2921], ["As", 0.875, 0.375, 0.2921], ["P", 0.625, 0.625, 0.2921], ["As", 0.875, 0.875, 0.2921], ["Ga", 0.0044, 0.0, 0.2503], ["Ga", 0.2456, 0.25, 0.2503], ["Ga", 0.0044, 0.5, 0.2503], ["Ga", 0.2456, 0.75, 0.2503], ["Ga", 0.5044, 0.0, 0.2503], ["Ga", 0.7456, 0.25, 0.2503], ["Ga", 0.5044, 0.5, 0.2503], ["Ga", 0.7456, 0.75, 0.2503], ["P", 0.125, 0.375, 0.2086], ["As", 0.375, 0.125, 0.2086], ["P", 0.125, 0.875, 0.2086], ["As", 0.375, 0.625, 0.2086], ["P", 0.625, 0.375, 0.2086], ["As", 0.875, 0.125, 0.2086], ["P", 0.625, 0.875, 0.2086], ["As", 0.875, 0.625, 0.2086], ["Ga", 0.0044, 0.25, 0.1669], ["Ga", 0.2456, 0.0, 0.1669], ["Ga", 0.0044, 0.75, 0.1669], ["Ga", 0.2456, 0.5, 0.1669], ["Ga", 0.5044, 0.25, 0.1669], ["Ga", 0.7456, 0.0, 0.1669], ["Ga", 0.5044, 0.75, 0.1669], ["Ga", 0.7456, 0.5, 0.1669], ["P", 0.125, 0.125, 0.1252], ["As", 0.375, 0.375, 0.1252], ["P", 0.125, 0.625, 0.1252], ["As", 0.375, 0.875, 0.1252], ["P", 0.625, 0.125, 0.1252], ["As", 0.875, 0.375, 0.1252], ["P", 0.625, 0.625, 0.1252], ["As", 0.875, 0.875, 0.1252], ["Ga", 0.0154, 0.9983, 0.083], ["Ga", 0.2439, 0.2465, 0.0821], ["Ga", 0.001, 0.5094, 0.0836], ["Ga", 0.2371, 0.7516, 0.0804], ["Ga", 0.506, 0.9997, 0.0822], ["Ga", 0.7497, 0.2409, 0.0854], ["Ga", 0.4989, 0.5054, 0.0843], ["Ga", 0.7479, 0.7428, 0.0841], ["P", 0.1162, 0.3787, 0.0448], ["As", 0.3728, 0.1184, 0.0397], ["P", 0.1323, 0.8874, 0.0393], ["As", 0.3647, 0.615, 0.0397], ["P", 0.6215, 0.3675, 0.0499], ["As", 0.88, 0.1219, 0.0439], ["P", 0.6287, 0.8658, 0.0437], ["As", 0.8783, 0.634, 0.0392], ["Ga", 0.9617, 0.2859, 0.0049], ["Ga", 0.2878, 0.0079, 0.9803], ["Ga", 0.9776, 0.8081, 0.9968], ["Ga", 0.2491, 0.4655, 0.9977], ["Ga", 0.4934, 0.2668, 0.0057], ["Ga", 0.7931, 0.9521, 0.0049], ["Ga", 0.4681, 0.7782, 0.0075], ["Ga", 0.7339, 0.4947, 0.0111], ["Hf", 0.0161, 0.3721, 0.7775], ["O", 0.8228, 0.0678, 0.6808], ["O", 0.5895, 0.587, 0.4542], ["O", 0.2646, 0.5256, 0.6825], ["O", 0.1868, 0.0799, 0.5538], ["O", 0.0975, 0.034, 0.7818], ["O", 0.3993, 0.5399, 0.7954], ["O", 0.9575, 0.3614, 0.5994], ["Hf", 0.3688, 0.8869, 0.7263], ["O", 0.3121, 0.7128, 0.7347], ["O", 0.3812, 0.0931, 0.9404], ["Si", 0.3223, 0.4318, 0.8128], ["O", 0.644, 0.0739, 0.5391], ["Si", 0.4547, 0.042, 0.9027], ["O", 0.1866, 0.5401, 0.9548], ["O", 0.3443, 0.3068, 0.7852], ["O", 0.8347, 0.1829, 0.8463], ["Hf", 0.7705, 0.181, 0.7216], ["Hf", 0.9421, 0.11, 0.8037], ["Hf", 0.2521, 0.5203, 0.4942], ["Si", 0.8758, 0.0593, 0.6356], ["O", 0.5642, 0.6907, 0.9227], ["O", 0.4713, 0.234, 0.5298], ["O", 0.867, 0.3365, 0.4525], ["Si", 0.8116, 0.8613, 0.8428], ["Si", 0.212, 0.3909, 0.6939], ["O", 0.9024, 0.7264, 0.6634], ["O", 0.706, 0.8407, 0.6424], ["O", 0.778, 0.4955, 0.577], ["O", 0.6844, 0.0644, 0.9862], ["O", 0.7702, 0.1028, 0.6056], ["Si", 0.974, 0.3477, 0.4855], ["Si", 0.724, 0.6272, 0.5709], ["Hf", 0.3915, 0.7211, 0.8032], ["O", 0.8316, 0.7333, 0.8194], ["Si", 0.6614, 0.1272, 0.9442], ["O", 0.4765, 0.9012, 0.6825], ["O", 0.2886, 0.886, 0.7893], ["O", 0.2274, 0.2608, 0.9133], ["O", 0.5181, 0.7883, 0.4937], ["O", 0.3638, 0.3499, 0.9805], ["O", 0.4218, 0.0295, 0.5642], ["O", 0.8747, 0.3147, 0.6718], ["Si", 0.2784, 0.8311, 0.619], ["Si", 0.5452, 0.6439, 0.4965], ["O", 0.8215, 0.7272, 0.5858], ["Hf", 0.3897, 0.3364, 0.5702], ["Si", 0.2304, 0.6607, 0.6963], ["Hf", 0.5423, 0.7786, 0.6457], ["O", 0.063, 0.6857, 0.8105], ["O", 0.9148, 0.2385, 0.7545], ["O", 0.8765, 0.8769, 0.4411], ["O", 0.3022, 0.8487, 0.5221], ["Hf", 0.0493, 0.0495, 0.5162], ["O", 0.2845, 0.1096, 0.8252], ["Si", 0.175, 0.7861, 0.5385], ["Si", 0.9277, 0.6613, 0.7924], ["O", 0.3598, 0.4153, 0.4441], ["Hf", 0.3972, 0.305, 0.9204], ["O", 0.5818, 0.1363, 0.729], ["O", 0.783, 0.1717, 0.9238], ["O", 0.9092, 0.7146, 0.7468], ["O", 0.5314, 0.7248, 0.8361], ["O", 0.7109, 0.3538, 0.7216], ["O", 0.5065, 0.8748, 0.764], ["O", 0.0827, 0.4359, 0.4668], ["Si", 0.1152, 0.1856, 0.9326], ["Si", 0.5896, 0.5518, 0.9352], ["O", 0.9192, 0.9247, 0.6235], ["O", 0.0524, 0.2841, 0.9615], ["O", 0.7773, 0.2709, 0.5532], ["O", 0.6474, 0.1525, 0.449], ["O", 0.1148, 0.344, 0.6604], ["Si", 0.3922, 0.2078, 0.8305], ["O", 0.0307, 0.2284, 0.5026], ["Si", 0.7844, 0.4243, 0.6873], ["O", 0.7217, 0.5029, 0.9204], ["O", 0.7751, 0.0646, 0.7696], ["O", 0.1446, 0.3966, 0.737], ["Si", 0.1505, 0.6194, 0.8424], ["O", 0.173, 0.6496, 0.5226], ["Si", 0.7705, 0.1244, 0.5569], ["O", 0.8813, 0.0563, 0.5375], ["O", 0.3461, 0.8573, 0.4433], ["O", 0.8943, 0.3574, 0.8983], ["Si", 0.8621, 0.3856, 0.5629], ["Si", 0.5039, 0.0925, 0.5299], ["Hf", 0.6087, 0.0152, 0.7834], ["O", 0.5632, 0.2379, 0.9532], ["O", 0.0651, 0.869, 0.5273], ["O", 0.372, 0.3481, 0.8517], ["O", 0.4322, 0.9203, 0.8793], ["O", 0.268, 0.9771, 0.6221], ["O", 0.0597, 0.7451, 0.9545], ["O", 0.9187, 0.5156, 0.7926], ["Si", 0.9907, 0.2939, 0.6406], ["Si", 0.8823, 0.2135, 0.8901], ["O", 0.4134, 0.7946, 0.6068], ["Si", 0.0761, 0.6133, 0.935], ["O", 0.2618, 0.4059, 0.5391], ["O", 0.677, 0.9226, 0.8284], ["O", 0.993, 0.1496, 0.6341], ["O", 0.767, 0.8274, 0.8876], ["Si", 0.2359, 0.0219, 0.7895], ["O", 0.2746, 0.6919, 0.845], ["O", 0.3169, 0.0646, 0.7455], ["O", 0.1846, 0.7754, 0.588], ["O", 0.5008, 0.1563, 0.8006], ["O", 0.9468, 0.5486, 0.9425], ["O", 0.9176, 0.9525, 0.8338], ["O", 0.4843, 0.433, 0.611], ["O", 0.4212, 0.5761, 0.5084], ["O", 0.8309, 0.3848, 0.9793], ["O", 0.5978, 0.0256, 0.9147], ["O", 0.3754, 0.8693, 0.9774], ["Si", 0.8502, 0.4463, 0.9329], ["O", 0.485, 0.4624, 0.9191], ["O", 0.5123, 0.6148, 0.669], ["O", 0.0893, 0.0279, 0.4593], ["O", 0.1853, 0.4813, 0.8227], ["O", 0.0932, 0.6098, 0.8863], ["O", 0.9282, 0.4311, 0.5231], ["O", 0.1818, 0.626, 0.4398], ["O", 0.6588, 0.6394, 0.5281], ["Hf", 0.4207, 0.2126, 0.7383], ["O", 0.6897, 0.4643, 0.6536], ["Si", 0.5683, 0.5239, 0.6354], ["O", 0.453, 0.168, 0.8756], ["O", 0.615, 0.6335, 0.6046], ["Si", 0.2942, 0.0733, 0.5853], ["Hf", 0.5864, 0.8166, 0.8821], ["Si", 0.8386, 0.8038, 0.6276], ["O", 0.0885, 0.6531, 0.7053], ["O", 0.2551, 0.7768, 0.6659], ["O", 0.603, 0.5567, 0.9842], ["O", 0.8779, 0.5267, 0.7021], ["O", 0.4643, 0.013, 0.4871], ["O", 0.3221, 0.2076, 0.6028], ["Si", 0.3997, 0.871, 0.4876], ["O", 0.0497, 0.2547, 0.8172], ["Si", 0.9429, 0.6582, 0.7034], ["O", 0.3314, 0.3042, 0.6983], ["O", 0.149, 0.0665, 0.9588], ["O", 0.0112, 0.1495, 0.8996]]}, "structure_after_r2scan": {"lattice_angstrom": [[11.115, 0.0, 0.0], [0.0, 11.115, 0.0], [0.0, 0.0, 33.299]], "sites_fractional": [["Ga", 0.9947, 0.9751, 0.4167], ["Ga", 0.2835, 0.3036, 0.4083], ["Ga", 0.056, 0.5259, 0.4171], ["Ga", 0.251, 0.7538, 0.41], ["Ga", 0.5391, 0.0467, 0.4257], ["Ga", 0.7582, 0.2468, 0.4201], ["Ga", 0.4965, 0.4941, 0.4165], ["Ga", 0.782, 0.7896, 0.4089], ["P", 0.1289, 0.383, 0.3705], ["As", 0.3796, 0.1273, 0.3812], ["P", 0.1225, 0.8715, 0.372], ["As", 0.3858, 0.628, 0.3723], ["P", 0.6294, 0.3726, 0.3782], ["As", 0.8819, 0.1232, 0.3764], ["P", 0.6217, 0.8889, 0.3788], ["As", 0.8828, 0.6185, 0.3802], ["Ga", 0.003, 0.2473, 0.3337], ["Ga", 0.246, 0.0019, 0.3351], ["Ga", 0.0022, 0.7453, 0.3334], ["Ga", 0.2533, 0.5082, 0.3315], ["Ga", 0.5081, 0.251, 0.3355], ["Ga", 0.7487, 0.0062, 0.3348], ["Ga", 0.5113, 0.7569, 0.334], ["Ga", 0.7455, 0.499, 0.336], ["P", 0.125, 0.125, 0.2921], ["As", 0.375, 0.375, 0.2921], ["P", 0.125, 0.625, 0.2921], ["As", 0.375, 0.875, 0.2921], ["P", 0.625, 0.125, 0.2921], ["As", 0.875, 0.375, 0.2921], ["P", 0.625, 0.625, 0.2921], ["As", 0.875, 0.875, 0.2921], ["Ga", 0.0044, 0.0, 0.2503], ["Ga", 0.2456, 0.25, 0.2503], ["Ga", 0.0044, 0.5, 0.2503], ["Ga", 0.2456, 0.75, 0.2503], ["Ga", 0.5044, 0.0, 0.2503], ["Ga", 0.7456, 0.25, 0.2503], ["Ga", 0.5044, 0.5, 0.2503], ["Ga", 0.7456, 0.75, 0.2503], ["P", 0.125, 0.375, 0.2086], ["As", 0.375, 0.125, 0.2086], ["P", 0.125, 0.875, 0.2086], ["As", 0.375, 0.625, 0.2086], ["P", 0.625, 0.375, 0.2086], ["As", 0.875, 0.125, 0.2086], ["P", 0.625, 0.875, 0.2086], ["As", 0.875, 0.625, 0.2086], ["Ga", 0.0044, 0.25, 0.1669], ["Ga", 0.2456, 0.0, 0.1669], ["Ga", 0.0044, 0.75, 0.1669], ["Ga", 0.2456, 0.5, 0.1669], ["Ga", 0.5044, 0.25, 0.1669], ["Ga", 0.7456, 0.0, 0.1669], ["Ga", 0.5044, 0.75, 0.1669], ["Ga", 0.7456, 0.5, 0.1669], ["P", 0.125, 0.125, 0.1252], ["As", 0.375, 0.375, 0.1252], ["P", 0.125, 0.625, 0.1252], ["As", 0.375, 0.875, 0.1252], ["P", 0.625, 0.125, 0.1252], ["As", 0.875, 0.375, 0.1252], ["P", 0.625, 0.625, 0.1252], ["As", 0.875, 0.875, 0.1252], ["Ga", 0.0147, 0.9935, 0.0838], ["Ga", 0.2426, 0.2473, 0.0815], ["Ga", 0.0015, 0.5079, 0.0835], ["Ga", 0.2412, 0.749, 0.0818], ["Ga", 0.4972, 0.0051, 0.0831], ["Ga", 0.7467, 0.2457, 0.0854], ["Ga", 0.499, 0.5045, 0.0835], ["Ga", 0.7487, 0.7443, 0.0844], ["P", 0.1121, 0.3774, 0.0423], ["As", 0.3719, 0.1234, 0.037], ["P", 0.1418, 0.8898, 0.0394], ["As", 0.3605, 0.6116, 0.0375], ["P", 0.6195, 0.3681, 0.0467], ["As", 0.8855, 0.1279, 0.0426], ["P", 0.6126, 0.8579, 0.0446], ["As", 0.8733, 0.6307, 0.0372], ["Ga", 0.9573, 0.2933, 0.0004], ["Ga", 0.293, 0.016, 0.9765], ["Ga", 0.0275, 0.7572, 0.0034], ["Ga", 0.2461, 0.4604, 0.994], ["Ga", 0.4929, 0.2696, 0.0004], ["Ga", 0.7304, 0.0044, 0.0192], ["Ga", 0.4543, 0.7762, 0.0035], ["Ga", 0.7261, 0.4944, 0.0059], ["Hf", 0.9952, 0.3683, 0.7712], ["O", 0.8097, 0.0627, 0.6749], ["O", 0.5919, 0.5915, 0.4476], ["O", 0.2438, 0.5243, 0.6751], ["O", 0.1867, 0.0732, 0.548], ["O", 0.0744, 0.0374, 0.7742], ["O", 0.3752, 0.5329, 0.786], ["O", 0.9472, 0.3563, 0.5924], ["Hf", 0.3447, 0.8863, 0.7175], ["O", 0.2948, 0.7085, 0.7272], ["O", 0.3856, 0.1028, 0.937], ["Si", 0.2997, 0.426, 0.805], ["O", 0.6408, 0.0684, 0.5327], ["Si", 0.4542, 0.048, 0.8986], ["O", 0.1849, 0.5169, 0.9476], ["O", 0.3161, 0.301, 0.7776], ["O", 0.8225, 0.167, 0.8462], ["Hf", 0.7511, 0.1756, 0.7151], ["Hf", 0.9187, 0.1068, 0.7985], ["Hf", 0.2516, 0.521, 0.4892], ["Si", 0.8666, 0.0535, 0.6302], ["O", 0.5526, 0.6849, 0.9158], ["O", 0.4687, 0.2326, 0.5252], ["O", 0.8738, 0.3334, 0.4466], ["Si", 0.7869, 0.855, 0.8342], ["Si", 0.1931, 0.3895, 0.6875], ["O", 0.8733, 0.7202, 0.659], ["O", 0.6907, 0.8453, 0.6315], ["O", 0.7635, 0.4888, 0.57], ["O", 0.6424, 0.0896, 0.9851], ["O", 0.7652, 0.098, 0.5988], ["Si", 0.974, 0.3479, 0.4818], ["Si", 0.7172, 0.6239, 0.5646], ["Hf", 0.3689, 0.7146, 0.7923], ["O", 0.8002, 0.7239, 0.812], ["Si", 0.653, 0.1425, 0.9403], ["O", 0.4609, 0.8963, 0.676], ["O", 0.2614, 0.8822, 0.7795], ["O", 0.2192, 0.257, 0.9077], ["O", 0.5179, 0.7919, 0.4864], ["O", 0.3597, 0.3487, 0.9756], ["O", 0.4205, 0.0292, 0.5607], ["O", 0.8603, 0.3084, 0.6638], ["Si", 0.2658, 0.8319, 0.613], ["Si", 0.5452, 0.648, 0.4897], ["O", 0.817, 0.7205, 0.5802], ["Hf", 0.3853, 0.3341, 0.5651], ["Si", 0.2118, 0.6593, 0.6893], ["Hf", 0.5297, 0.7786, 0.6384], ["O", 0.0325, 0.6758, 0.8064], ["O", 0.8931, 0.2353, 0.7486], ["O", 0.877, 0.8797, 0.4379], ["O", 0.3022, 0.8463, 0.5177], ["Hf", 0.0476, 0.0506, 0.5106], ["O", 0.266, 0.102, 0.8181], ["Si", 0.1711, 0.7872, 0.5317], ["Si", 0.8998, 0.6514, 0.7867], ["O", 0.3581, 0.4143, 0.4401], ["Hf", 0.3873, 0.3069, 0.9151], ["O", 0.5609, 0.1313, 0.7219], ["O", 0.7888, 0.1664, 0.9267], ["O", 0.8878, 0.7062, 0.7412], ["O", 0.5062, 0.7192, 0.8267], ["O", 0.6944, 0.3484, 0.7131], ["O", 0.4809, 0.8742, 0.7561], ["O", 0.085, 0.4326, 0.4633], ["Si", 0.1113, 0.1805, 0.9287], ["Si", 0.5817, 0.5477, 0.929], ["O", 0.9111, 0.918, 0.619], ["O", 0.0473, 0.2781, 0.9575], ["O", 0.7729, 0.265, 0.5452], ["O", 0.6459, 0.1514, 0.4444], ["O", 0.101, 0.3406, 0.653], ["Si", 0.371, 0.2031, 0.8244], ["O", 0.0275, 0.2316, 0.5021], ["Si", 0.7739, 0.4188, 0.6804], ["O", 0.7154, 0.5007, 0.9143], ["O", 0.752, 0.0636, 0.7639], ["O", 0.122, 0.3957, 0.7297], ["Si", 0.1304, 0.614, 0.8355], ["O", 0.1721, 0.6486, 0.5182], ["Si", 0.7675, 0.1187, 0.5502], ["O", 0.8775, 0.05, 0.5306], ["O", 0.3408, 0.8617, 0.4387], ["O", 0.8851, 0.35, 0.894], ["Si", 0.8526, 0.3823, 0.556], ["Si", 0.5005, 0.0907, 0.5255], ["Hf", 0.5846, 0.0122, 0.7758], ["O", 0.5615, 0.2588, 0.9455], ["O", 0.0645, 0.8678, 0.5158], ["O", 0.3527, 0.3449, 0.8439], ["O", 0.4278, 0.9225, 0.878], ["O", 0.2632, 0.9778, 0.6176], ["O", 0.0746, 0.7253, 0.9535], ["O", 0.8902, 0.5063, 0.7859], ["Si", 0.9779, 0.2883, 0.6337], ["Si", 0.8773, 0.2041, 0.8887], ["O", 0.3984, 0.7888, 0.6003], ["Si", 0.0769, 0.5971, 0.9297], ["O", 0.2611, 0.4054, 0.5336], ["O", 0.6529, 0.9156, 0.8197], ["O", 0.9837, 0.1437, 0.6282], ["O", 0.7442, 0.8243, 0.8794], ["Si", 0.2129, 0.0194, 0.7816], ["O", 0.2516, 0.691, 0.834], ["O", 0.2934, 0.0635, 0.7374], ["O", 0.1691, 0.7847, 0.5815], ["O", 0.4787, 0.1556, 0.7932], ["O", 0.9424, 0.5439, 0.9365], ["O", 0.8952, 0.9413, 0.8234], ["O", 0.4789, 0.431, 0.6055], ["O", 0.4207, 0.5803, 0.5007], ["O", 0.825, 0.3856, 0.9745], ["O", 0.5981, 0.0458, 0.9084], ["O", 0.3746, 0.8738, 0.9719], ["Si", 0.8428, 0.4433, 0.9277], ["O", 0.4759, 0.463, 0.9112], ["O", 0.5032, 0.6153, 0.6622], ["O", 0.0874, 0.0446, 0.4534], ["O", 0.1629, 0.4767, 0.8152], ["O", 0.0887, 0.6041, 0.8812], ["O", 0.9188, 0.4343, 0.517], ["O", 0.178, 0.6252, 0.4358], ["O", 0.6578, 0.6429, 0.5213], ["Hf", 0.3998, 0.2099, 0.732], ["O", 0.685, 0.4691, 0.6467], ["Si", 0.5613, 0.5248, 0.6292], ["O", 0.4363, 0.1664, 0.8687], ["O", 0.6051, 0.6324, 0.5972], ["Si", 0.291, 0.0722, 0.5805], ["Hf", 0.5656, 0.8044, 0.8733], ["Si", 0.8249, 0.8006, 0.6215], ["O", 0.0698, 0.658, 0.6977], ["O", 0.2388, 0.7769, 0.6595], ["O", 0.5968, 0.5534, 0.9779], ["O", 0.8715, 0.5161, 0.6962], ["O", 0.4588, 0.0144, 0.483], ["O", 0.3146, 0.2075, 0.5975], ["Si", 0.397, 0.8727, 0.4827], ["O", 0.0255, 0.2526, 0.8116], ["Si", 0.9244, 0.6528, 0.6978], ["O", 0.3125, 0.3035, 0.6921], ["O", 0.1516, 0.0625, 0.9542], ["O", 0.0077, 0.1419, 0.896]]}, "definitions": "The barrier for holes is the channel's valence edge less the insulator's, and that for electrons is the insulator's conduction edge less the channel's. By our own rule, the glass's valence edge passes over one filled level for every 20 anions, which in oxides usually puts it 0.2 to 0.7 eV under the highest, and with nitrogen can put it further. Its conduction edge passes over up to as many empty levels that are spread over fewer than ten atoms.", "run_times": ["r²SCAN and HSE06 on the channel's crystal in our DFT code (8 atoms): 49 s on 16 vCPUs (AMD EPYC).", "melt, quench and vibrations of the glass with PET-MAD, 6 runs (111 atoms): 2,100 to 2,562 s each on 4 vCPUs (AMD EPYC).", "r²SCAN relaxation of the glass in our DFT code, 6 runs (111 atoms): 136 to 384 s each on 16 vCPUs (AMD EPYC, Intel Xeon).", "levels of the glass in our DFT code, once with HSE06 and twice with dielectric-dependent PBE0, 6 runs (111 atoms): 381 to 595 s each on 16 vCPUs (AMD EPYC, Intel Xeon).", "melt and quench of the insulator on the channel with PET-MAD, 10 runs (232 atoms): 593 to 1,825 s each on 16 vCPUs (AMD EPYC, Intel Xeon).", "r²SCAN relaxation of the stack in our DFT code, 10 runs (232 atoms): 193 to 755 s each on 16 vCPUs (AMD EPYC, Intel Xeon)."]}